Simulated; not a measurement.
{"formula": "FeVO4", "space_group": "P-1", "property": "magnetic ground state among collinear orders", "method": {"name": "r²SCAN+U+rVV10 (U = 2.5 eV on Fe and 1 eV on V)", "program": "dft", "known_error": "On oxides and halides with a U in our tests, it told rightly whether a magnet has a net moment or is an antiferromagnet in 158 of 184, missed measured ordered moments by 0.3 μB on average, and gave an order to 10 of 11 that really have none. Its competing phases and elements may have used any of our builds. Put on one zero, their energies agreed within 0.13 meV per atom in nine of ten, but about one magnetic run in fifty ended in another state."}, "notes": ["The moments are spins alone, and a site's is that within a sphere whose radius is about 0.4 of its atom's shortest bond.", "A label such as O4 counts that element's sites, in the structure's order.", "In our tests on oxides, the gap in r²SCAN with a U missed measured ones by 0.5 eV on average, and was about as often too wide as too narrow."], "caution": "Some of these results are doubtful; see the notes after them.", "structure": {"cell": {"a": 4.884, "b": 5.132, "c": 5.929, "alpha": 89.75, "beta": 72.55, "gamma": 80.79}, "sites": [["Fe", "2i", 0.0142, 0.2467, 0.3507], ["V", "2i", 0.3624, 0.1918, 0.7758], ["O", "2i", 0.2119, 0.3873, 0.5825], ["O", "2i", 0.238, 0.9065, 0.7982], ["O", "2i", 0.256, 0.8884, 0.3458], ["O", "2i", 0.265, 0.334, 0.0499]], "relaxed_in": "r²SCAN+U+rVV10 (U = 2.5 eV on Fe and 1 eV on V)", "starting_structure": "a calculated one from the Alexandria database"}, "values": {"magnetic_order": "antiferromagnetic", "kind_of_order_is_decided_in_this_method": true, "net_moment_μB_per_formula_unit": 0.0, "site_moments_μB": {"Fe": [3.95, -3.95], "V": [0.03, -0.03], "O4": [0.08, -0.08], "O1": [0.12, -0.12], "O2": [0.06, -0.06]}, "list_of_orders": [{"order": "the ground state's order (spins opposed in all of the Fe–Fe pairs at 3.08 Å, none at 3.11 Å, all at 4.88 Å, half at 4.92 Å and all at 5.53 Å)", "energy_meV_per_magnetic_atom": -16.8}, {"order": "spins opposed in all of the Fe–Fe pairs at 3.08 Å, none at 3.11 Å, all at 4.88 Å, half at 4.92 Å and none at 5.53 Å", "energy_meV_per_magnetic_atom": -16.5}, {"order": "spins opposed in all of the Fe–Fe pairs at 3.08 Å, all at 3.11 Å, none at 4.88 Å, all at 4.92 Å and all at 5.53 Å", "energy_meV_per_magnetic_atom": -16.0}, {"order": "spins opposed in all of the Fe–Fe pairs at 3.08 Å, none at 3.11 Å, none at 4.88 Å, half at 4.92 Å and none at 5.53 Å", "energy_meV_per_magnetic_atom": -15.2}, {"order": "parallel spins", "energy_meV_per_magnetic_atom": 0}]}, "ground_state": {"method": "r²SCAN+U+rVV10", "program": "dft", "energy_above_hull_meV_per_atom": 6}, "notes_on_the_results": {"notes": ["By their coarse meshes of k-points, the list's energies can be several meV off.", "The crystal's relaxation began in space group P2_1/c with 24 atoms in the primitive cell, and didn't keep that symmetry.", "The crystal's strongest bonds, judged by their lengths, formed layers before its relaxation, and now form a three-dimensional network.", "The crystal lies 6 meV per atom above another structure of this formula, a measured one (COD 1544379) in space group Cmcm.", "Spins are opposed in all of the Fe–Fe pairs at 3.08 Å and in none at 3.11 Å. The spins form alternating (1 1 −1) layers, 2.8 Å apart.", "This is the lowest state found from 36 collinear starts. The list's distances and energies, per Fe, are from rougher runs with fewer k-points, on one structure close to the final one. With the two compared states relaxed and with the full k-points, this state lies 16.0 meV per Fe below parallel spins. The list leaves out further states, from −13.6 up.", "Parallel spins gain 532 meV per Fe by a distortion that changes the crystal's symmetry, to which an opposed order led, and the comparison allows for that."]}}